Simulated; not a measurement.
{"formula": "Li2MgTeSe4", "space_group": "Imma", "property": "band gap", "method": {"name": "HSE06, without phonons or spin–orbit coupling, but for the values that name the coupling", "program": "dft", "known_error": "In our tests on 27 semiconductors to which it gave under 1 eV, HSE06 missed the measured gap by 0.2 eV on average."}, "notes": ["The change that spin–orbit coupling makes to the gap is from HSE06 made self-consistent with it.", "In our tests on 16 gaps under 4 eV, HSE06 with the coupling was 0.2 eV narrower than measured on average, and it can be 1 eV narrower in an ionic crystal.", "Coordinates of k are in the reciprocal axes of the conventional cell."], "values": {"band_gap_eV": 0.69, "gap_type": "indirect", "valence_top_at": "zone-boundary point k = (0, 0, 1)", "conduction_bottom_at": "zone-boundary point k = (0.5, 0, 0.5)", "least_direct_gap_eV": 1.39, "least_direct_gap_at": "zone-boundary point k = (0.5, 0, 0.5)", "band_gap_with_spin_orbit_eV": 0.62, "least_direct_gap_with_spin_orbit_eV": 1.24}, "structure": {"cell": {"a": 7.87, "b": 7.89, "c": 11.129}, "sites": [["Li", "4a", 0, 0, 0], ["Li", "4c", 0.25, 0.25, 0.25], ["Mg", "4d", 0.25, 0.25, 0.75], ["Te", "4b", 0, 0, 0.5], ["Se", "8h", 0, 0.0074, 0.7499], ["Se", "8i", 0.2472, 0.25, -0.0008]], "relaxed_in": "r²SCAN", "starting_structure": "a calculated one from the Alexandria database"}, "ground_state": {"method": "r²SCAN", "program": "dft", "energy_above_hull_meV_per_atom": 40, "band_gap_eV": 0.52, "band_gap_with_spin_orbit_eV": 0.46, "magnetic_order": "none"}, "run_times": {"this_property": ["HSE06 single point with band energies, 2 runs (16 atoms): 20 s (16 k-points, bands at 1 k-point) and 37 s (48 k-points, bands at 7 k-points) on 16 vCPUs (Intel Xeon).", "HSE06+SOC single point with band energies (16 atoms, 16 k-points, bands at 1 k-point): 62 s on 32 vCPUs (Intel Xeon).", "Together these used 48 vCPU-minutes."]}}